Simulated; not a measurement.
{"film": "amorphous Ga–Zn oxide (Ga:Zn = 1:5)", "defect": "an oxygen vacancy", "method": "Plane-wave PAW DFT in VASP 6.6.1, with the potentials In_d, Ga_d_GW, Zn, O and H, at 450 eV, in a periodic amorphous cell of about 72 metal atoms, made self-consistent at the one k-point (¼, ¼, ¼). Each run begins with a rough one in PBEsol, which in a charged cell gives a BRMIX warning, as it starts from neutral atoms. Every run is a single point at a structure that r²SCAN relaxed in our DFT code, in a cell that a learned potential had quenched. A defect's structure is a minimum from a search about one site. It needn't be the lowest there, nor its charge the stable one. The cell has one defect for about 100 O, and a uniform background cancels any charge. Its O are matched to the perfect film's by the least movement, which also names any vacant site, and a distance from the defect is from the nearest of that site and its H. r²SCAN and LAK are meta-GGAs, and HSE06 is a screened hybrid. A shift is a core electron's binding energy, as XPS sees it, less its element's mean in the perfect cell. An initial-state shift has no hole, and is that of the depth of r²SCAN's 1s level, for the metals too. A shift with the hole comes from the cost in total energy of taking an electron from one atom's O 1s, In 3d, Ga 2p or Zn 2p shell and out of the cell, while the valence electrons relax, without spin, and the atoms and the other core electrons are held. That cost less the 1s level's depth is set against its mean over eight O, or two atoms of that metal, drawn at random from the perfect cell, and the difference is added to the initial-state shift. A defect's cell is aligned with the perfect one on the levels of the half of the atoms that lie furthest from the defect. The atoms described are any hydroxyl's O, the nearest metal to any H on metal and, where electrons are trapped, the nearby metal or pair of metals whose spheres gain most s electrons in r²SCAN. Beside an H, those must also match the metals that hold the electrons in our DFT code. If that leaves no O or no metal, the most changed one is added, which is that within 4 Å whose 1s level the defect moves most, up or down. In, Ga and Zn count as bonded to O within 2.65, 2.35 and 2.5 Å, and to H within 2.45, 2.2 and 2.25, and H to O within 1.3.", "film's_making": "The film is modelled by 7 cubic, periodic and stoichiometric cells of 150 atoms, with no surface and no hydrogen of their own. A learned potential cooled each from a melt, at 30 K/ps from 1,900 to 700 K, at no pressure. Most compositions were cooled more slowly, but those like this one then tend to crystallise. 1 more of this film's cells was dropped for beginning to crystallise. r²SCAN relaxed the cells to zero pressure, though a cube keeps a shear stress of about 1 GPa, and aged them: it put a vacancy (neutral, and +2) or a proton at each O, or a hydride beside each metal atom, relaxed, undid that and relaxed again, and kept any form that was over 0.04 eV lower with no O–O or metal–metal bond. A wider search can still find lower ones. A sputtered or ALD film isn't made so, and its structure may differ.", "known_errors": "An initial-state shift can have the wrong sign beside a defect: in our first 450 or so defects, r²SCAN's hole added 0.4 to 1.0 eV at a hydroxyl, and took 0.3 to 1.0 eV from a metal with trapped electrons, 0.2 ± 0.1 from a hydride's metal and 0.1 ± 0.2 from an O beside a vacancy. Beside a charged defect that was alone, with no free carriers, the shifts would be roughly 0.2 eV higher for each positive charge and lower for each negative one, which can be 100% of them, and that isn't added. The few drawn atoms leave the zero of the shifts with a hole unsure by about 0.04 eV, or 8% of a shift of 0.5 eV. In five defects' cells, a cutoff of 600 eV or four k-points moved r²SCAN's shifts by at most 0.01 eV, or 2% of their mean size. Between gases, such shifts were within about 5% of those of PySCF with all electrons, though each metal had only two or three gases. No larger cell was tried, and no second code has repeated a film.", "lab_check": "Against hydroxyls' measured O 1s shifts in eight crystalline hydroxides and oxyhydroxides, r²SCAN's were 14% (0.16 eV) off on average, mostly too small, which passes our bar of 25%. LAK's and HSE06's were 12% off. In amorphous InGaZnO₄, ZnGa₂O₄ and ZnAl₂O₄, seven separations of O 1s from a metal's line, less the same in that metal's own oxide, were 92% (0.23 eV) off in r²SCAN, which misses that bar, though the sources themselves scatter by 0.1 to 0.3 eV. The shifts of metal–metal bonds in GaSe and InSe had the right sign and were 33% too small, but are too few for a test. No shift at a vacancy or a hydride was checked.", "series": "XPS shifts: oxygen vacancies in amorphous Ga–Zn oxide (Ga:Zn = 1:5)", "cell": {"name": "cell 1, site 76", "atoms_with_no_defect": "Ga12 Zn60 O78", "side_Å": 12.43, "film's_density_g/cm³": 5.27}, "charge": "+2", "metals_about_the_vacant_site_in_the_perfect_film": "Zn4", "atoms_within_4_Å_of_the_defect_or_described_below,_by_their_numbers_in_this_cell,_xyz_in_Å": "the vacant site: 0.00 0.00 0.00; Zn 45: -1.27 -0.35 -1.36; Zn 66: -1.26 -0.66 1.94; O 131: 0.16 -1.55 -1.85; O 116: -1.68 1.44 -1.27; Zn 21: 1.87 -1.73 -0.96; Zn 30: -0.05 2.44 -1.27; O 144: 2.55 -0.93 0.78; O 87: -1.59 1.23 2.01; O 74: 0.31 2.83 0.57; O 101: -2.26 -1.94 -0.81; Ga 11: 0.00 2.21 2.20; O 123: 0.12 -1.82 2.54; Zn 16: -2.77 1.66 0.37; O 146: 1.32 1.13 2.91; Zn 47: 1.85 -2.54 1.70; Zn 15: -0.87 -3.21 -1.42; Zn 55: 2.97 0.20 2.31; O 111: -3.02 -1.26 2.04; Zn 32: 0.53 -1.04 -3.71; O 103: 1.65 2.98 -1.96; Zn 61: 0.74 -0.52 3.89", "about_this_form": ["The film doesn't go back once this defect is undone, so its changes include a lasting rearrangement."], "atoms": [{"line": "O 1s of atom 87", "is": "the most changed O within 4 Å", "neighbours_(and_how_many_O_each_metal_has)": "Ga at 1.87 Å (4 O), Zn at 1.91 Å (3 O), Zn at 2.07 Å (4 O), Zn at 2.10 Å (4 O)", "from_the_defect_Å": 2.84, "in_the_perfect_film": "Ga at 1.83 Å (4 O), Zn at 2.00 Å (4 O), Zn at 2.01 Å (4 O), Zn at 2.30 Å (5 O)", "moved_from_there_Å": 1.05, "initial-state_shift_in_r²SCAN_eV": 0.63, "of_which_the_change_from_the_perfect_film_eV": 0.87, "shift_with_the_hole_eV": {"r²SCAN": 0.51, "LAK": 0.52, "HSE06": 0.54}}, {"line": "Zn 2p of atom 66", "is": "the most changed metal within 4 Å", "neighbours": "O at 1.86, 1.91 and 1.91 Å; nearest metal Zn at 2.80 Å", "from_the_defect_Å": 2.41, "in_the_perfect_film": "O at 1.90, 1.94, 2.01 and 2.04 Å; nearest metal Zn at 2.74 Å", "moved_from_there_Å": 0.48, "initial-state_shift_in_r²SCAN_eV": 1.06, "of_which_the_change_from_the_perfect_film_eV": 1.19, "shift_with_the_hole_eV": {"r²SCAN": 0.91, "LAK": 0.92, "HSE06": 0.97}}], "other_atoms_within_4_Å": {"columns": "the atom (and its neighbours), its distance from the defect in Å, its initial-state shift in r²SCAN, and the change in that from the perfect film, in eV", "rows": ["Zn 45 (3 O, was 4 O) 1.89 1.39 0.79", "O 131 (Zn4) 2.42 0.82 0.74", "O 116 (Zn3, was Zn4) 2.55 0.62 0.00", "Zn 21 (4 O, was 5 O) 2.72 0.04 -0.34", "Zn 30 (4 O, was 3 O) 2.75 0.35 -0.20", "O 144 (Zn4) 2.83 -0.25 -0.21", "O 74 (GaZn2) 2.90 -0.60 -0.47", "O 101 (GaZn3) 3.09 0.62 0.17", "Ga 11 (4 O) 3.11 -0.21 0.10", "O 123 (Zn4) 3.13 0.78 0.72", "Zn 16 (4 O, was 3 O) 3.25 0.44 -0.58", "O 146 (GaZn3) 3.39 0.08 0.23", "Zn 47 (4 O) 3.57 0.31 0.13", "Zn 15 (4 O) 3.61 0.23 0.09", "Zn 55 (4 O) 3.76 -0.20 0.04", "O 111 (Zn3) 3.86 -0.54 0.17", "Zn 32 (3 O) 3.89 0.75 0.36", "O 103 (GaZn3, was GaZn2) 3.93 0.09 0.12", "Zn 61 (4 O, was 5 O) 3.99 0.31 0.44"]}, "initial-state_shifts_in_r²SCAN_of_the_cell's_77_O": {"mean_change_from_the_perfect_film_of_the_10_within_4_Å_eV": 0.23, "greatest_eV": {"here": 1.15, "at_the_same_sites_in_the_perfect_film": 1.14}, "number_over_+0.8_eV": {"here": 2, "at_the_same_sites_in_the_perfect_film": 1}}, "rough_addition_to_the_shifts_beside_the_defect_if_it_were_alone,_with_no_background_or_free_carriers,_as_a_point_charge_in_the_film's_calculated_static_permittivity_eV": 0.49, "mean_seconds_for_one_hole_on_16_vCPUs,_with_the_last_two_starting_from_r²SCAN's_orbitals": {"the start in PBEsol": 214, "r²SCAN": 239, "LAK": 288, "HSE06": 2076}, "run_times": ["r²SCAN ground state, with core levels and field gradients, in VASP, 2 runs (149 to 150 atoms): 291 to 427 s each on 16 vCPUs (AMD EPYC, Intel Xeon).", "single points with a core hole in r²SCAN, then LAK, then HSE06, in VASP, 2 runs (149 atoms): 2,682 to 2,958 s each on 16 vCPUs (Intel Xeon).", "LAK ground state, with core levels and field gradients, in VASP (149 atoms): 631 s on 16 vCPUs (AMD EPYC).", "HSE06 ground state, with core levels and field gradients, in VASP (149 atoms): 2,132 s on 16 vCPUs (Intel Xeon)."]}